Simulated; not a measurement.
{"formula": "AgCuZnSnSe4", "space_group": "I-4", "property": "surface energy and band edges", "of": {"face": "(1 0 3)", "terminations": ["half a plane of Se, with Sn at 0.38 Å beneath it as cut", "half a plane of Se, with Ag at 0.42 Å beneath it as cut"]}, "method": {"name": "r²SCAN+rVV10 on a slab", "program": "dft"}, "notes": ["The cut leaves half of one plane on each side, and a face that ends in a whole plane can have very different values.", "The cut breaks 2.5 Ag–Se (2.61 Å), 2.5 Cu–Se (2.41 Å), 2.5 Sn–Se (2.58 Å) and 2.5 Zn–Se (2.44 Å) bonds per nm², for the two new faces together.", "The slab's two sides differ, so its energy and stress are their means, and any pair of numbers is in the order of the terminations.", "The slab is bare and stoichiometric. A learned potential (PET-OMat) chose its cut and starting positions, from which r²SCAN+rVV10 relaxed it, with its middle held.", "The values leave out spin–orbit coupling.", "The remaining notes are on the crystal's structure and ground state.", "r²SCAN+rVV10 puts Cu's and Ag's filled d levels too high, so such a compound's gap is typically 0.6 to 1.1 eV too narrow, and can close."], "caution": "Some of these results are doubtful; see the notes after them.", "values": {"mean_surface_energy_J_per_m2": null, "ionisation_energy_eV": null, "electron_affinity_eV": null}, "structure": {"cell": {"a": 5.804, "c": 11.531}, "sites": [["Ag", "2a", 0, 0, 0], ["Cu", "2c", 0, 0.5, 0.25], ["Zn", "2b", 0, 0, 0.5], ["Sn", "2d", 0, 0.5, 0.75], ["Se", "8g", 0.2257, 0.2497, 0.3727]], "relaxed_in": "r²SCAN+rVV10", "starting_structure": "a calculated one from the Open Quantum Materials Database", "slab": {"atoms": 64, "thickness_A": 12.8, "surface_cell": {"a": 10.84, "b": 11.61, "gamma": 74.5}}}, "ground_state": {"method": "r²SCAN+rVV10", "program": "dft", "energy_above_hull_meV_per_atom": 21, "magnetic_order": "none"}, "notes_on_the_results": {"notes": ["More than 3.5 Å below the face, neighbouring atoms move 0.6 Å against each other as the slab relaxes, so it may no longer be a piece of this crystal. So its figures are unreliable, and none is given as a value."], "on_the_method": {"known_error": "None applies, since it gives no value."}}, "run_times": {"this_property": ["The learned potential PET-OMat, first guess at the structure, which DFT may not use (8 atoms): 11 s on 4 vCPUs (AMD EPYC).", "The learned potential PET-OMat, screening and relaxations of candidate slabs, 5 runs (at most 128 atoms): from 50 s (1 face) to 2.8 min (14 faces) on 16 vCPUs, summing to 7.7 min.", "r²SCAN+rVV10 single point, 35 runs: from 18 s (24 atoms, 9 k-points, cell with vacuum) to 9.3 min (96 atoms, 28 k-points, cell with vacuum) on 16 vCPUs (AMD EPYC), summing to 83 min.", "r²SCAN+rVV10 single point, 8 runs: from 17 s (8 atoms, 144 k-points) to 1.9 min (8 atoms, 1,024 k-points) on 4 vCPUs, summing to 7.3 min.", "r²SCAN+rVV10 relaxation in a fixed cell, 7 runs (cell with vacuum): from 60 s (32 atoms, 12 k-points, 6 steps) to 4.2 min (64 atoms, 6 k-points, 12 steps) on 16 vCPUs (AMD EPYC), summing to 16 min.", "HSE06 single point with band energies, 2 runs (8 atoms, 75 k-points): 29 s (bands at 1 k-point) and 43 s (bands at 3 k-points) on 16 vCPUs (Intel Xeon).", "HSE06 single point, 3 runs: from 38 s (8 atoms, 75 k-points) to 33 min (32 atoms, 8 k-points, cell with vacuum) on 16 vCPUs (AMD EPYC), summing to 53 min.", "r²SCAN+rVV10 single point with band energies, 2 runs (8 atoms, bands at 1 k-point): 9 s (5×5×5 k-mesh) and 15 s (75 k-points) on 4 vCPUs (AMD EPYC).", "r²SCAN+rVV10 single point with band energies (48 atoms, 50 k-points, bands at 22 k-points, cell with vacuum): 4.4 min on 16 vCPUs (AMD EPYC).", "Together these used 44 vCPU-hours.", "These runs were for 9 cuts of its faces together."]}}